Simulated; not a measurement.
{"material": "amorphous Fe₇₉B₁₄Co₇", "nominal_atomic_percent": {"B": 14.0, "Co": 7.0, "Fe": 79.0}, "how_its_cells_were_made": "The learned potential PET-OMat-S 1.0 cooled 4 melts of about 100 atoms (starting temperature 2500 to 2800 K) at 68 to 77 K/ps, with its pressure corrected to DFT's, to 45% of their starting temperature, and then to 300 K in a few ps. VASP, in r²SCAN at one k-point, with collinear spin from a ferromagnetic start, then relaxed each glass's atoms and volume at 0 K. So fast a quench leaves more disorder than a real glass has, and the composition may really crystallise or unmix.", "cell": "Number 1 of 4. One cell's values scatter about the glass's.", "atoms_in_the_cell": {"B": 15, "Co": 7, "Fe": 82}, "structure": {"method": "A learned potential's quench, relaxed in r²SCAN by VASP.", "cubic_cell_side_angstrom": 10.449, "positions_angstrom": {"B": [[5.85, 9.77, 8.19], [9.24, 1.01, 2.14], [7.09, 2.97, 4.68], [8.63, 10.38, 5.58], [3.95, 3.36, 4.61], [8.56, 6.22, 8.49], [10.07, 3.03, 4.71], [3.3, 9.96, 5.9], [4.87, 0.23, 9.33], [1.59, 8.81, 8.88], [7.37, 6.18, 4.28], [5.03, 0.64, 3.02], [5.29, 3.16, 1.62], [3.3, 4.1, 8.7], [9.54, 4.93, 0.95]], "Co": [[4.62, 0.91, 7.2], [7.7, 10.32, 7.4], [8.34, 6.15, 2.2], [6.77, 7.43, 0.75], [4.38, 4.46, 2.86], [9.27, 6.72, 4.73], [8.57, 2.34, 3.56]], "Fe": [[1.97, 0.45, 4.48], [1.9, 5.24, 9.74], [5.82, 2.85, 6.28], [8.55, 10.12, 3.51], [8.89, 2.13, 8.97], [1.08, 6.53, 3.58], [9.47, 9.59, 9.12], [9.91, 4.48, 2.99], [8.99, 2.88, 1.09], [0.52, 4.8, 5.16], [0.51, 8.84, 0.32], [0.97, 3.72, 0.97], [7.58, 8.56, 5.47], [4.13, 1.24, 4.93], [9.0, 7.04, 10.41], [6.64, 2.72, 0.11], [4.63, 9.14, 3.91], [3.48, 3.22, 6.81], [4.69, 5.34, 7.1], [10.12, 0.91, 0.32], [5.8, 4.73, 4.83], [6.53, 1.68, 8.29], [4.44, 7.81, 1.49], [4.23, 5.98, 9.57], [2.07, 8.15, 1.99], [7.78, 4.08, 7.79], [10.03, 0.45, 7.2], [8.42, 4.41, 5.18], [10.3, 1.05, 4.99], [5.65, 5.11, 0.8], [8.52, 9.43, 1.1], [3.5, 9.47, 8.08], [4.76, 1.22, 0.8], [10.14, 8.97, 4.9], [10.27, 3.07, 6.93], [2.11, 1.16, 6.86], [5.8, 6.31, 2.86], [7.14, 4.1, 2.59], [6.65, 0.56, 4.64], [6.98, 0.04, 10.02], [0.56, 2.11, 2.82], [2.55, 7.57, 10.19], [3.33, 2.24, 2.7], [2.06, 4.35, 3.11], [5.42, 3.85, 8.84], [1.38, 2.85, 9.07], [6.51, 6.11, 8.95], [3.49, 7.87, 5.91], [3.04, 5.24, 5.29], [1.41, 9.23, 6.79], [0.36, 7.03, 8.76], [9.88, 7.97, 2.53], [7.43, 8.27, 8.66], [3.56, 6.8, 3.6], [3.03, 5.79, 1.42], [1.86, 2.8, 4.97], [2.68, 6.96, 7.89], [7.13, 1.21, 1.97], [8.25, 2.01, 6.14], [5.87, 9.66, 1.77], [7.38, 6.3, 6.58], [5.17, 8.51, 9.8], [9.98, 4.6, 9.28], [1.28, 0.39, 9.02], [2.02, 1.46, 0.74], [1.0, 6.98, 6.05], [9.3, 8.09, 7.12], [9.7, 5.55, 6.98], [0.6, 6.31, 1.06], [3.1, 10.31, 2.4], [1.98, 8.64, 4.3], [0.46, 10.17, 2.53], [5.59, 7.09, 5.15], [5.45, 9.51, 6.13], [3.16, 9.84, 0.04], [1.6, 4.78, 7.39], [5.29, 7.63, 7.55], [7.81, 4.79, 10.3], [3.56, 3.56, 0.38], [7.23, 8.16, 3.15], [3.52, 1.81, 9.07], [5.61, 2.5, 3.54]]}}, "density": {"method": "The volume that VASP's r²SCAN gave after the learned potential's quench.", "known_error": "Against 31 measured amorphous metals it was 3% high on average, and its root-mean-square error in a change was 9%.", "g_per_cm3": 7.5}}